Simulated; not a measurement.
{"formula": "Ni3S2", "space_group": "R32", "property": "relaxed structure and formation energy", "method": {"name": "r²SCAN", "program": "dft", "known_error": "On compounds other than oxides and halides in our tests, it missed measured formation enthalpies by 0.06 eV per atom and volumes by 1.6% on average. Its competing phases and elements may have used any of our builds. Put on one zero, their energies agreed within 0.13 meV per atom in nine of ten, but about one magnetic run in fifty ended in another state."}, "notes": ["A learned potential took the relaxation's first steps, and DFT finished it. No distortion of lower symmetry was looked for, except any that an order of spins or orbitals brings, so the crystal may be unstable against one.", "The hull is built from a list of measured and predicted phases of these elements, in the same method. Most of those were relaxed by a learned potential and then loosely by DFT, which in a few left the potential's cell as it was.", "In our tests the cohesive energies of 22 transition metals missed by 0.4 eV per atom on average, and a compound carries its elements' errors in proportion.", "The states at the Fermi level are averaged over about 0.1 eV.", "The formation energy is relative to ferromagnetic fcc Ni and orthorhombic S₈."], "values": {"formation_energy_eV_per_atom": -0.432, "energy_above_hull_meV_per_atom": 0, "cohesive_energy_eV_per_atom": 4.41, "band_gap_eV": 0.0, "states_at_fermi_level_per_eV_per_atom": 0.4, "unenhanced_sommerfeld_coefficient_mJ_per_K2_per_mol_of_atoms": 0.95, "density_g_per_cm3": 6.07, "volume_Å3_per_atom": 13.13, "magnetic_order": "none", "dimensions_of_bonding": 3, "is_polar": false, "nearest_neighbours_Å": {"Ni–S": 2.24}, "neighbours": {"Ni": "4 S (2 at 2.24 and 2 at 2.26 Å) and 4 Ni (2 at 2.48 and 2 at 2.51 Å)", "S": "6 Ni (3 at 2.24 and 3 at 2.26 Å)"}, "lowest_mixture_of_other_formulas": [{"formula": "NiS", "space_group": "P6_3/mmc", "share_of_atoms": 0.8, "formation_energy_eV_per_atom": -0.486}, {"formula": "Ni", "share_of_atoms": 0.2}], "energy_above_that_mixture_meV_per_atom": -43}, "measured": ["Measured at an unlisted temperature: a = 5.746 Å and c = 7.135 Å (Fleet, American Mineralogist 62, 341, 1977; COD 9000564). The relaxed volume is 3.5% smaller. In the measured cell, the relaxed fractional coordinates put every atom within 0.02 Å of its measured place.", "The measured enthalpy of formation is −0.448 ± 0.017 eV per atom, at 298 K, by oxide-melt solution calorimetry, taken here to be of the form with space group R32 (Majzlan et al., American Mineralogist, 2022).", "Measurements find no magnetic order, at low temperatures, from the magnetic susceptibility, on a single crystal and polycrystals (Metcalf et al., Physical Review B, 1994).", "The measured hardness is 2.26 GPa, a Vickers hardness, under 0.98 N, ranging to 2.49 GPa (quoted by Mindat).", "The measured heat capacity is 23.65 J/(K·mol of atoms), at 298 K (assessed by Robie and Hemingway, U.S. Geological Survey Bulletin 2131, 1995).", "The measured standard entropy is 26.76 J/(K·mol of atoms), at 298.15 K, from the low-temperature heat capacity (Majzlan et al., American Mineralogist, 2022).", "The measured highest Raman-active phonon that isn't an LO mode is 350 cm⁻¹, at room temperature, by Raman spectroscopy, on a sulphurised nickel electrode (Haghverdi Khamene et al., ChemSusChem, 2026).", "The measured Sommerfeld coefficient is 8.1 mJ/K² per mole of formula units, at low temperatures, by heat-pulse calorimetry (Metcalf et al., Physical Review B, 1994).", "A measured enthalpy of formation is usually for about 298 K, and from the elements in their standard states. It includes zero-point motion and the heat that the compound and its elements take up from 0 K, which a calculated formation energy leaves out.", "Measured: Sommerfeld coefficient 1.62 mJ/(K² mol of atoms) (at low temperatures, by heat-pulse calorimetry).", "Measured: cohesive energy 4.3 eV per atom.", "Measured: density 5.82 g/cm³ (heazlewoodite, directly measured, natural mineral).", "Measured: density 5.867 g/cm³ (heazlewoodite, at STP).", "Measured: density 5.87 g/cm³ (heazlewoodite, calculated from X-ray cell).", "Measured: formation enthalpy -216.31 kJ/mol (298 K).", "Measured: formation enthalpy -216 kJ/mol (298 K).", "Measured: formation enthalpy -216.3 kJ/mol (heazlewoodite, 298.15 K).", "Measured: volume 13.50 Å³/atom (diffraction).", "Measured: volume 13.60 Å³/atom (diffraction)."], "structure": {"cell": {"a": 5.676, "c": 7.06}, "sites": [["Ni", "9d", 0.7449, 0, 0], ["S", "6c", 0, 0, 0.2455]], "relaxed_in": "r²SCAN", "before_relaxation": {"source": "a measured one from the Crystallography Open Database", "space_group": "R32", "cell": {"a": 5.746, "c": 7.135}, "sites": [["Ni", "9d", 0.747, 0, 0], ["S", "6c", 0, 0, 0.245]]}}, "notes_on_the_results": {"notes": ["Through its 4 S, Ni shares edges with 4 Ni, and corners with 12 Ni (Ni–S–Ni 113 to 128°).", "Learned potentials relaxed some other structures of this formula and put them higher, and DFT didn't calculate them. The nearest are in space groups Cmcm and P2_1/m, and are estimated to lie about 130 and 130 meV per atom higher.", "The relaxed crystal is itself among the listed phases, one from the Materials Project, and the Materials Project or the COD lists a sample in its space group.", "No lower state came from starting with parallel spins."]}, "run_times": {"relaxation_and_ground_state": ["The learned potential PET-OMat, first guess at the structure, which DFT may not use (5 atoms): 16 s on 4 vCPUs (Intel Xeon).", "r²SCAN single point, 5 runs (5 atoms): from 4 s (500 k-points, light settings) to 8 s (128 k-points, spin-polarised) on 4 vCPUs (AMD EPYC), summing to 30 s.", "r²SCAN relaxation (5 atoms, 9×9×9 k-mesh, 7 steps): 9 s on 4 vCPUs (AMD EPYC).", "r²SCAN single point with band energies (5 atoms, 686 k-points, bands at 371 k-points): 24 s on 4 vCPUs (AMD EPYC).", "Together these used 5.3 vCPU-minutes."]}}